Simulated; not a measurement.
{"formula": "Zr2NiSn", "space_group": "P2_1/m", "property": "optical response and colour of a metal", "method": {"name": "r²SCAN", "program": "dft", "known_error": "In our tests on 21 metals, its reflectance near 633 nm missed the measured one by 4 percentage points in the median, but by 19 to 28 in copper, TiN and AuAl₂, and in an earlier test by 38 in VN."}, "notes": ["The spectrum is that of independent particles, without local fields or spin–orbit coupling. The free electrons' damping isn't calculated, but taken as 0.1 eV. The transitions between bands are smeared by 0.1 eV, and their lifetimes, which would smooth peaks and dips, are left out.", "A reflectance is a flat surface's at normal incidence, and the colour is that of its mirror reflection in daylight. They and ε are means over polarisations. The film is free-standing and has that mean ε, and the sunlight is AM1.5G. The sphere is far smaller than the wavelength, and a value for a range is a mean over photon energy.", "The lowest plasmon is taken as the first energy at which ε₁ rises through zero with an ε₂ under 2, or under 5 if that zero is sharp. The strongest peak of energy loss can lie far higher. Over 8 eV ε₁ often grazes zero, so the plasmon can be many eV wide, and another zero could have counted. Its energy hasn't been tested against measurement."], "values": {"unscreened_plasma_energy_of_free_electrons_eV": 3.44, "least_unscreened_plasma_energy_over_polarisations_eV": 2.67, "polarisation_of_plasmon_and_onset": "in the direction in which the crystal conducts best", "lowest_plasmon_eV": 15.71, "interband_onset_eV": null, "reflectance_percent": {"450 nm": 44, "550 nm": 43, "633 nm": 44, "650 nm": 45}, "permittivity_at_633_nm": {"ε1": 2.5, "ε2": 13}, "interband_ε2": {"0.5 eV": 74, "0.75 eV": 38, "1 eV": 25, "1.25 eV": 19, "1.5 eV": 18, "2 eV": 13, "3 eV": 13, "5 eV": 9.9}, "colour_CIELAB": {"L*": 72, "a*": 1, "b*": -1, "C*": 2}, "sunlight_absorbed_by_an_opaque_piece_percent": 47, "daylight_through_a_10_nm_film_percent": 32, "width_of_hyperbolic_range_eV": 0.0, "absorption_of_a_small_sphere_in_water_um2_per_um3": {"400 to 700 nm": 15, "700 to 1350 nm": 7.4}, "mean_interband_ε2_from_800_to_2500_nm": 31}, "structure": {"cell": {"a": 5.69, "b": 3.772, "c": 8.101, "beta": 112.73}, "sites": [["Zr", "2e", 0.198, 0.25, 0.4468], ["Zr", "2e", 0.2278, 0.25, 0.9031], ["Ni", "2e", 0.6778, 0.25, 0.3016], ["Sn", "2e", 0.6689, 0.25, 0.7919]], "relaxed_in": "r²SCAN", "starting_structure": "a guess, made by putting other elements into a known structure and scaling its cell"}, "ground_state": {"method": "r²SCAN", "program": "dft", "energy_above_hull_meV_per_atom": 141, "magnetic_order": "none"}, "notes_on_the_results": {"notes": ["The free electrons' plasma energy is 3.44 eV (4.2 along b, 3.3 at 17° from c and 2.7 at 40° from a). The plasmon is given for light polarised in the direction in which the crystal conducts best. That polarisation's ε₁ first rises through zero at 1.53 eV, but with an ε₂ of 17 that is too damped to count as a plasmon. The lowest zero that is sharp, or has little loss, is the plasmon at 15.71 eV.", "For light polarised in the direction in which the crystal conducts best, the ε₂ of the transitions between bands is already over 1 at 0.3 eV, the lowest energy that is looked at, so no onset is given. A clear window, in which it stays under 1 just above the plasmon, is looked for only where the plasmon lies under 5 eV.", "At 633 nm, depending on the polarisation, the reflectance runs from 42 to 47%, a contrast of 5 points.", "The absorption of a small sphere of it in water has no strong, clear peak between 0.5 and 5 eV, but rises to 47 μm² per μm³ by 5 eV. The sphere's plasmon needs ε₁ near −3.5 and a small ε₂.", "From 4.17 eV to 5.92 eV, ε₁ is negative for one polarisation and positive for another, and that is the widest of several such stretches. But to count as hyperbolic it has to be larger in size than ε₂ in both, and no such range is 0.05 eV wide. Within that stretch it comes nearest at 5.60 eV, where ε is −2.4 + 9.9i at 32° from a and 1.1 + 8.3i at 55° from c."]}, "run_times": {"this_property": ["r²SCAN single point with independent-particle optics (8 atoms, 378 k-points, 189-point k-mesh for the optics, 135 bands, k·p interpolation between the k-points): 2.4 min on 4 vCPUs (AMD EPYC)."]}}